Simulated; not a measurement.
{"material": "amorphous SiO₂/largely crystalline HfO₂ with an oxide layer of Ta", "family": "dipole layers between amorphous silica and largely crystalline hafnia", "design": {"dopant": "Ta", "codopant": null, "share": 50}, "added_cations_1e14_per_cm2": {"Ta": 7.26}, "method": "Learned potentials made this structure. NEP89 quenched the two films, and PET-MAD relaxed them, and then, with every mass set to 25 u, melted the middle of the stack at 5000 K, held it at 3200 K for 4.5 ps, cooled it to 1400 K in 9 ps and then to 100 K, and relaxed it. r²SCAN at 500 eV (PAW, Γ point, dipole correction) then relaxed it for up to 12 steps, towards 0.12 eV/Å. Atoms tagged 0 stayed where the potentials put them, and those tagged 2 moved as one body. The undoped stacks' and crystalline oxides' values were calculated beforehand in the DFT code, with the same PAW files. A threshold shift is the vacuum step of a blank, which is the same stack with a layer of HfO₂, less this stack's.", "check_against_measurements": "This method missed its check: for six elements, differences between mean shifts were 0.32 V off, where 0.25 was allowed and predicting no change gives 0.44. That supports a large change's direction, and not its size. The other quantities are unchecked.", "limits": "There is no silicon channel, gate metal or fixed charge, and the layer was put at the interface by hand. The potentials have no explicit long-range electrostatics. PET-MAD's energies favour large dipoles more than r²SCAN's do, so it probably exaggerates differences between layers. The slab's free faces can set its gap. The melt's height is fixed by an assumed volume for each oxide, which the added thickness mostly repeats.", "note": "This is one small glass. Its step scatters from glass to glass by 0.6 to 1.2 V, depending on the layer, so only the mean of many is a prediction. A state's shares are as the DFT code divides it among the atoms, and another division would give other shares.", "zero_of_the_shifts": "The blank only adds HfO₂ to HfO₂, which should shift nothing, yet its vacuum step lies 0.26 ± 0.05 V from that of the stack with no layer, for an unknown cause. So the zero of these shifts is unsure by about that much, and those from the blank were mostly more negative than the measured ones. This layer's mean shift is negative from the blank and positive from the stack with no layer, so the calculation doesn't show which way it moves a threshold.", "threshold_shift_of_all_cells_V": {"mean": -0.119, "standard_error": 0.067, "cells": 127, "mean_from_the_stack_with_no_layer": 0.142}, "r2SCAN": {"vacuum_step_hafnia_less_silica_eV": -1.443, "slab_gap_eV": 3.612, "highest_filled_state_shares": {"O": 0.94, "Si": 0.0, "Hf": 0.01, "Ta": 0.05}, "lowest_empty_state_shares": {"O": 0.35, "Si": 0.01, "Hf": 0.04, "Ta": 0.6}, "threshold_shift_V": -0.412, "largest_force_left_eV_per_angstrom": 0.096, "dopants": {"Ta": {"effective_coordination_number": 4.59, "oxygen_bond_angstrom": 1.919, "share_of_its_oxygens_on_Si": 0.14, "share_of_its_oxygens_on_Hf": 0.46}}, "Si_O_Si_bridges": 46, "oxygens_on_one_Si": 4, "O_O_bonds": 0}, "structure_from_the_learned_potentials": {"cell_angstrom": [10.5, 10.5, 30.0], "elements": "O O O O O O O O O O Si O O Si O Si O Si Si Si O O Si O Si Si O O O O O O O O O Si Si Si Si O O O O Si Si Si Si O O O O O O Si O Si Si Si O Si Si O O O Si O O O O O O O Hf O O Hf O O O Hf Hf O Hf O Hf Hf Hf Hf O Hf O O Hf O O O Hf Hf Hf O O O O O O O O O O O O Hf Hf O Hf Hf O O O Hf O O Hf O O O O O Hf O O O O O O Hf O O Hf O O O O Hf O O O O O O Ta Ta Ta O O O O O O O Ta O O Ta O O O Ta Ta O Ta O", "tags": "0000001010011001100101110011100000010111111100110101001010111010101111111112112222111122112121221122222111122212112212111111212121221221221122221111111111111111111111111111", "positions_angstrom": [[5.554, 1.892, 6.351], [6.562, 4.452, 5.843], [10.26, 9.547, 7.788], [0.335, 1.472, 8.907], [4.855, 10.169, 7.715], [3.696, 0.195, 5.375], [9.336, 4.649, 11.9], [0.95, 10.071, 5.461], [1.729, 9.142, 12.648], [6.982, 8.707, 7.816], [5.445, 3.518, 6.645], [3.695, 7.571, 11.09], [4.708, 1.096, 11.516], [2.313, 3.588, 6.279], [0.058, 5.784, 8.054], [3.491, 7.029, 9.553], [4.13, 5.065, 11.906], [0.138, 5.9, 6.439], [1.889, 1.726, 8.511], [4.454, 7.789, 12.517], [4.656, 7.613, 8.62], [1.933, 7.299, 9.139], [2.276, 8.934, 14.157], [7.946, 3.778, 9.824], [2.177, 0.62, 5.835], [10.296, 10.442, 9.117], [6.735, 4.178, 12.18], [1.971, 1.001, 11.95], [8.549, 2.19, 11.758], [8.821, 9.131, 5.758], [3.919, 3.954, 6.187], [5.776, 3.847, 8.235], [0.394, 7.495, 6.089], [2.238, 0.575, 7.443], [6.264, 9.827, 5.575], [5.684, 10.286, 11.504], [7.304, 8.705, 6.203], [3.212, 1.582, 11.109], [0.73, 6.234, 9.508], [0.433, 6.335, 13.139], [8.867, 0.17, 9.89], [6.22, 5.667, 10.191], [5.75, 6.757, 12.614], [3.005, 4.68, 10.764], [7.601, 5.665, 6.285], [6.919, 4.729, 9.039], [8.64, 0.608, 11.459], [5.03, 9.282, 12.58], [7.612, 5.646, 7.907], [3.657, 5.41, 9.458], [9.173, 5.46, 5.838], [9.938, 0.065, 12.286], [2.057, 3.175, 7.826], [10.387, 9.056, 6.246], [0.805, 9.781, 10.227], [5.102, 0.3, 6.231], [5.717, 5.365, 11.718], [5.566, 8.991, 8.581], [1.443, 5.131, 10.528], [0.956, 10.25, 11.78], [8.137, 3.692, 11.441], [7.103, 7.134, 5.748], [3.467, 7.727, 13.858], [1.957, 2.213, 5.412], [9.717, 6.214, 12.047], [1.336, 4.87, 5.929], [5.746, 9.544, 10.072], [8.435, 6.948, 12.735], [2.968, 3.143, 11.056], [10.087, 6.797, 10.549], [3.0, 1.236, 9.562], [7.202, 0.064, 11.946], [1.751, 2.814, 19.007], [5.368, 10.396, 16.541], [6.092, 3.795, 19.977], [1.334, 7.126, 23.093], [6.763, 6.746, 18.91], [8.362, 1.732, 20.901], [8.334, 5.76, 24.569], [10.084, 4.461, 24.198], [4.836, 1.877, 23.096], [4.836, 5.757, 24.565], [10.044, 5.705, 20.483], [8.417, 9.646, 20.683], [4.1, 6.632, 15.966], [8.194, 8.247, 19.2], [6.582, 9.71, 24.195], [6.587, 4.464, 24.196], [0.01, 1.54, 18.66], [6.654, 0.303, 20.463], [6.583, 8.237, 22.803], [2.698, 6.755, 18.934], [1.333, 1.875, 23.097], [4.621, 5.782, 17.738], [1.333, 8.566, 24.618], [8.332, 0.508, 24.572], [4.774, 7.669, 18.874], [10.011, 0.419, 20.453], [10.082, 9.711, 24.196], [3.085, 2.986, 22.812], [10.084, 2.987, 22.81], [8.331, 8.566, 24.615], [4.838, 3.317, 24.622], [0.978, 8.49, 14.975], [1.418, 1.71, 20.898], [1.977, 3.622, 17.182], [3.485, 3.868, 19.261], [4.831, 0.508, 24.568], [10.084, 8.237, 22.806], [3.084, 8.238, 22.806], [1.326, 6.871, 21.008], [8.334, 7.125, 23.091], [2.905, 5.496, 20.405], [7.724, 4.943, 14.804], [4.833, 7.125, 23.091], [3.085, 4.461, 24.198], [1.085, 4.399, 20.132], [1.335, 5.756, 24.566], [4.26, 4.586, 15.573], [6.715, 5.544, 20.493], [8.554, 4.504, 19.957], [4.771, 6.472, 20.77], [1.349, 8.275, 19.243], [3.41, 8.994, 19.748], [8.335, 3.318, 24.622], [8.333, 6.892, 21.009], [10.081, 5.708, 22.61], [7.578, 8.964, 17.452], [8.334, 1.874, 23.098], [2.898, 1.058, 18.652], [1.334, 3.315, 24.625], [3.077, 0.459, 22.611], [2.013, 3.367, 14.108], [3.084, 5.71, 22.612], [10.08, 0.459, 22.613], [3.027, 0.264, 20.522], [4.834, 8.565, 24.619], [6.581, 0.459, 22.612], [7.536, 2.971, 18.896], [4.824, 1.158, 20.936], [1.331, 0.506, 24.57], [6.586, 5.709, 22.608], [6.587, 2.988, 22.809], [3.083, 9.712, 24.196], [8.809, 3.324, 17.323], [9.712, 2.597, 14.809], [6.11, 9.04, 19.729], [3.058, 10.102, 14.966], [7.354, 8.981, 14.67], [10.063, 7.082, 19.032], [0.451, 6.561, 15.03], [8.16, 3.219, 15.603], [0.198, 0.189, 17.261], [9.216, 0.055, 16.213], [5.941, 6.912, 15.279], [0.011, 4.846, 15.648], [9.981, 9.55, 18.756], [2.119, 6.371, 15.821], [7.086, 1.07, 18.699], [9.165, 7.147, 15.57], [1.005, 3.166, 15.494], [1.162, 9.675, 20.678], [4.118, 8.337, 17.105], [7.24, 10.169, 16.063], [7.213, 1.606, 15.424], [1.725, 9.491, 17.514], [3.956, 1.996, 16.542], [4.389, 3.836, 17.217], [3.53, 0.202, 16.732], [6.223, 3.471, 17.313], [7.624, 6.899, 14.518], [1.341, 1.262, 16.196]]}, "structure_after_r2SCAN": {"cell_angstrom": [10.5, 10.5, 30.0], "elements": "O O O O O O O O O O Si O O Si O Si O Si Si Si O O Si O Si Si O O O O O O O O O Si Si Si Si O O O O Si Si Si Si O O O O O O Si O Si Si Si O Si Si O O O Si O O O O O O O Hf O O Hf O O O Hf Hf O Hf O Hf Hf Hf Hf O Hf O O Hf O O O Hf Hf Hf O O O O O O O O O O O O Hf Hf O Hf Hf O O O Hf O O Hf O O O O O Hf O O O O O O Hf O O Hf O O O O Hf O O O O O O Ta Ta Ta O O O O O O O Ta O O Ta O O O Ta Ta O Ta O", "tags": "0000001010011001100101110011100000010111111100110101001010111010101111111112112222111122112121221122222111122212112212111111212121221221221122221111111111111111111111111111", "positions_angstrom": [[5.554, 1.892, 6.351], [6.562, 4.452, 5.843], [10.26, 9.547, 7.788], [0.335, 1.472, 8.907], [4.855, 10.169, 7.715], [3.696, 0.195, 5.375], [9.442, 4.499, 11.811], [0.95, 10.071, 5.461], [1.683, 9.021, 12.652], [6.982, 8.707, 7.816], [5.445, 3.518, 6.645], [3.707, 7.495, 11.074], [4.688, 1.045, 11.529], [2.313, 3.588, 6.279], [0.058, 5.784, 8.054], [3.511, 6.978, 9.536], [4.176, 4.984, 11.873], [0.138, 5.9, 6.439], [1.889, 1.726, 8.511], [4.472, 7.697, 12.493], [4.656, 7.613, 8.62], [1.958, 7.259, 9.116], [2.288, 8.709, 14.124], [7.951, 3.747, 9.78], [2.177, 0.62, 5.835], [10.296, 10.442, 9.117], [6.784, 4.138, 12.125], [1.96, 0.895, 11.951], [8.514, 2.106, 11.723], [8.821, 9.131, 5.758], [3.919, 3.954, 6.187], [5.776, 3.847, 8.235], [0.394, 7.495, 6.089], [2.238, 0.575, 7.443], [6.264, 9.827, 5.575], [5.659, 10.231, 11.524], [7.304, 8.705, 6.203], [3.187, 1.535, 11.138], [0.756, 6.207, 9.491], [0.522, 6.216, 13.062], [8.858, 0.133, 9.877], [6.235, 5.67, 10.172], [5.795, 6.707, 12.558], [3.026, 4.617, 10.745], [7.601, 5.665, 6.285], [6.919, 4.729, 9.039], [8.622, 0.522, 11.455], [4.998, 9.208, 12.581], [7.612, 5.646, 7.907], [3.683, 5.354, 9.441], [9.173, 5.46, 5.838], [9.916, -0.038, 12.276], [2.057, 3.175, 7.826], [10.387, 9.056, 6.246], [0.798, 9.743, 10.211], [5.102, 0.3, 6.231], [5.752, 5.314, 11.684], [5.566, 8.991, 8.581], [1.473, 5.088, 10.49], [0.94, 10.152, 11.782], [8.174, 3.618, 11.386], [7.103, 7.134, 5.748], [3.45, 7.509, 13.781], [1.957, 2.213, 5.412], [9.788, 6.067, 11.998], [1.336, 4.87, 5.929], [5.732, 9.526, 10.076], [8.467, 6.699, 12.707], [2.912, 3.098, 11.131], [10.111, 6.742, 10.537], [2.994, 1.253, 9.571], [7.188, -0.021, 11.96], [1.859, 2.297, 18.823], [5.456, 10.019, 16.524], [6.256, 3.355, 19.372], [1.522, 6.526, 22.916], [7.015, 6.236, 18.77], [8.548, 1.183, 20.708], [8.522, 5.161, 24.392], [10.272, 3.862, 24.021], [5.025, 1.277, 22.919], [5.025, 5.158, 24.388], [10.256, 5.155, 20.311], [8.613, 9.118, 20.499], [4.152, 6.129, 15.953], [8.42, 7.727, 19.034], [6.77, 9.11, 24.018], [6.775, 3.865, 24.019], [0.142, 0.954, 18.516], [6.855, -0.182, 20.271], [6.771, 7.638, 22.626], [2.874, 6.212, 18.732], [1.522, 1.276, 22.92], [4.93, 5.341, 17.72], [1.521, 7.966, 24.441], [8.52, -0.092, 24.396], [5.007, 7.204, 18.76], [10.227, -0.148, 20.28], [10.27, 9.112, 24.019], [3.273, 2.387, 22.635], [10.273, 2.388, 22.633], [8.519, 7.967, 24.438], [5.026, 2.718, 24.446], [1.008, 8.284, 15.004], [1.566, 1.128, 20.756], [1.564, 3.245, 17.184], [3.628, 3.36, 19.019], [5.019, -0.092, 24.391], [10.272, 7.637, 22.629], [3.272, 7.639, 22.629], [1.517, 6.324, 20.824], [8.522, 6.526, 22.914], [3.086, 4.974, 20.211], [7.842, 4.548, 14.678], [5.021, 6.526, 22.914], [3.274, 3.862, 24.021], [1.297, 3.832, 20.064], [1.523, 5.157, 24.389], [4.329, 4.091, 15.714], [6.917, 4.987, 20.274], [8.751, 3.917, 19.825], [4.981, 5.894, 20.606], [1.556, 7.744, 19.049], [3.596, 8.441, 19.652], [8.523, 2.719, 24.446], [8.536, 6.317, 20.832], [10.27, 5.109, 22.434], [7.7, 8.517, 17.354], [8.522, 1.275, 22.921], [3.03, 0.552, 18.566], [1.522, 2.715, 24.449], [3.265, -0.14, 22.434], [2.186, 2.953, 14.192], [3.272, 5.111, 22.435], [10.268, -0.141, 22.436], [3.199, -0.282, 20.381], [5.022, 7.966, 24.442], [6.77, -0.14, 22.435], [7.91, 2.445, 18.617], [5.016, 0.64, 20.764], [1.519, -0.093, 24.393], [6.774, 5.11, 22.431], [6.775, 2.388, 22.632], [3.271, 9.113, 24.019], [9.144, 2.728, 17.036], [9.778, 2.184, 14.525], [6.319, 8.542, 19.611], [3.161, 9.836, 14.9], [7.321, 8.545, 14.628], [10.271, 6.52, 18.851], [0.493, 6.278, 14.964], [8.224, 2.772, 15.399], [0.348, -0.365, 17.052], [9.298, -0.392, 16.096], [5.928, 6.375, 15.123], [0.07, 4.517, 15.33], [10.192, 8.972, 18.551], [2.159, 6.084, 15.771], [7.262, 0.593, 18.475], [9.2, 6.785, 15.515], [0.965, 2.756, 15.393], [1.346, 9.105, 20.508], [4.34, 7.832, 17.02], [7.325, 9.759, 15.992], [7.326, 1.121, 15.202], [1.977, 9.054, 17.404], [4.103, 1.69, 16.693], [4.876, 3.414, 17.31], [3.642, -0.127, 16.674], [6.703, 3.057, 16.929], [7.651, 6.508, 14.459], [1.451, 0.854, 16.132]]}, "run_times": ["melt and quench of 2 cells with the learned potential PET-MAD, 64 runs (172 atoms): 2,169 to 5,211 s each on 4 vCPUs (AMD EPYC, Intel Xeon).", "r²SCAN relaxation, 128 runs (172 atoms): 123 to 933 s each on 16 vCPUs (AMD EPYC, Intel Xeon).", "HSE06 single point, 4 runs (172 atoms): 501 to 856 s each on 16 vCPUs (AMD EPYC, Intel Xeon)."]}